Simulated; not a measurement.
{"formula": "Pd6AuBi", "space_group": "Fm-3m", "property": "orbital make-up of the electronic states", "method": {"name": "r²SCAN, with Löwdin's projections of the states", "program": "our DFT code", "known_error": "In our tests on 61 crystals, our DFT code and VASP agreed within 0.05 eV on a centre and 1 point on a share nine times in ten, but another choice of orbitals often changes a share by 10 to 60% of itself, and typically moves a centre by 0.1 eV, or by 0.3 for an early metal's d and 0.7 for a metal's p."}, "notes": ["Our DFT code projects the states on free atoms' orbitals, made orthogonal by Löwdin's method, and our own script averages over energy, so counts and shares are approximate.", "A shell's centre is the mean energy of the middle 80% of its filled states, over all its element's atoms, and its marks are the means around their 10% and 90% points. Its count includes its share of the bonds, so a formally empty shell has one too.", "Energies are from the Fermi level, and states are counted down to −12 eV, or −17 for Bi 6s and Bi 6p. A shell may have gaps between its marks, so its centre is a mean and needn't be a level. Weight in a distant band can pull a mark far out, and the centre too.", "Densities of states are of both spins, and are converged to about 5%, except beside narrow peaks and in dips. Those at the Fermi level are averaged over about 0.1 eV, so beside a steep edge they take in its tail.", "The rest of the states lies in shells that aren't named, such as most elements' outer s, or in no orbital, as between the atoms. Most metals' empty p shells aren't projected on, so their neighbours' counts and shares take in part of that weight.", "These states are calculated without spin–orbit coupling, which would split Au 5d and Bi 6p."], "values": {"filled_shells": {"Pd 4d": {"electrons_per_atom": 9.4, "centre_eV": -2.41, "lower_mark_eV": -4.6, "upper_mark_eV": -0.7}, "Au 5d": {"electrons_per_atom": 9.7, "centre_eV": -4.04, "lower_mark_eV": -5.3, "upper_mark_eV": -1.5}, "Bi 6s": {"electrons_per_atom": 1.7, "centre_eV": -11.43, "lower_mark_eV": -12.4, "upper_mark_eV": -2.6}, "Bi 6p": {"electrons_per_atom": 2.9, "centre_eV": -4.73, "lower_mark_eV": -6.2, "upper_mark_eV": -2.2}}, "states_at_the_fermi_level_per_eV_per_atom": 0.58, "mean_states_per_eV_per_atom_in_ranges_from_the_fermi_level": {"−1.5 to 0 eV": 1.51, "−0.3 to 0 eV": 0.89, "0 to 0.3 eV": 0.36, "0 to 1.5 eV": 0.36}, "shares_at_the_fermi_level_percent": {"Pd 4d": 83, "Bi 6p": 5, "Au 5d": 3, "the rest": 9}, "states_at_the_fermi_level_per_eV_per_atom_of_its_element": {"Pd 4d": 0.64, "Au 5d": 0.12, "Bi 6s": 0.015, "Bi 6p": 0.23}}, "structure": {"cell": {"a": 8.048}, "sites": [["Pd", "24d", 0, 0.25, 0.25], ["Au", "4a", 0, 0, 0], ["Bi", "4b", 0.5, 0.5, 0.5]], "relaxed_in": "r²SCAN", "starting_structure": "a calculated one, made by putting other elements into a structure from the Materials Project or the Crystallography Open Database and relaxing it with the learned potential PET-OMat"}, "ground_state": {"method": "r²SCAN", "program": "our DFT code", "energy_above_hull_meV_per_atom": 0, "magnetic_order": "none"}, "notes_on_the_results": {"notes": ["Within 1.5 eV of the Fermi level the density of states, per eV and atom and averaged over about 0.1 eV, is highest (2.23) at −1.40 eV. Within 1.5 eV of the Fermi level it is lowest (0.27) at +1.40 eV.", "The remaining notes are on the crystal's structure and ground state.", "An estimate puts this formula's other structure higher. It rests on a stored DFT result in our DFT code's r²SCAN+rVV10, shifted by a fit to the scale of our DFT code's r²SCAN. Only the shift depends on a structure that a learned potential relaxed."]}, "run_times": {"this_property": ["Our DFT code, r²SCAN single point with density of states (8 atoms, 8×8×8 k-mesh, 14×14×14 k-mesh for the density of states): 25 s on 4 vCPUs (AMD EPYC)."]}}